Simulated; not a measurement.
{"formula": "PbUSiO6·H2O", "space_group": "P2_1/c", "property": "effective masses", "method": {"name": "r²SCAN without spin–orbit coupling or phonons, as the bare bands' conductivity masses, averaged over each edge's carriers at 300 K", "program": "The DFT code and BoltzTraP2 26.3.1"}, "notes": ["A carrier's mass is the harmonic mean over directions.", "The distance to the next band is the least at one k-point, among the states within 0.1 eV of the edge.", "A density-of-states mass gives the effective density of states at 300 K, and can lie under the conductivity mass where a band isn't parabolic.", "Values are capped at 50 mₑ. A heavier mass is only rough, and the interpolation's noise can make it far too light.", "In reality an actinide's 5f bands are much changed by spin–orbit coupling and by correlation, which are left out, so the figures for any edge that is made of them are only a rough guide.", "Coordinates of k are in the reciprocal axes of the conventional cell.", "The remaining notes are on the crystal's structure and ground state.", "Where empty 5f levels set the gap, that in r²SCAN can be far narrower than a hybrid functional's, and we haven't tested it against measurement.", "With spin–orbit coupling a gap in r²SCAN is usually too narrow, so it needn't be nearer the real one than the gap without."], "caution": "Some of these results are doubtful; see the notes after them.", "structure": {"cell": {"a": 6.782, "b": 6.897, "c": 13.293, "beta": 104.24}, "sites": [["Pb", "4e", 0.065, 0.0658, 0.3783], ["U", "4e", 0.4758, 0.227, 0.1769], ["H", "4e", 0.0622, 0.5192, 0.589], ["H", "4e", 0.1341, 0.5238, 0.3751], ["Si", "4e", 0.4042, 0.7107, 0.0738], ["O", "4e", 0.0695, 0.0723, 0.9103], ["O", "4e", 0.1747, 0.633, 0.026], ["O", "4e", 0.2051, 0.2249, 0.6634], ["O", "4e", 0.2486, 0.6855, 0.2999], ["O", "4e", 0.4102, 0.5935, 0.6441], ["O", "4e", 0.4629, 0.2315, 0.5112], ["O", "4e", 0.4774, 0.0606, 0.3338]], "relaxed_in": "r²SCAN", "starting_structure": "a calculated one from the Materials Project"}, "values": {"electron_mass_mₑ": 32, "electron_masses_by_direction_mₑ": {"along b": 11, "at 17° from c": "over 50", "at 17° from the normal to the bc plane": "over 50"}, "electron_density_of_states_mass_mₑ": 23, "effective_density_of_conduction_states_at_300_K_per_cm3": 2.7e+21, "conduction_bottom_at": "zone-boundary point k = (0.5, 0, 0)", "distance_to_the_next_conduction_band_eV": 0.0, "hole_mass_mₑ": 3.5, "hole_masses_by_direction_mₑ": {"at 16° from [101]": 2.0, "along b": 3.1, "at 21° from [10−1]": 20}, "hole_density_of_states_mass_mₑ": 4.8, "effective_density_of_valence_states_at_300_K_per_cm3": 2.6e+20, "valence_top_at": "zone-boundary point k = (0.5, 0, 0)", "distance_to_the_next_valence_band_eV": 0.0}, "ground_state": {"method": "r²SCAN", "program": "dft", "energy_above_hull_meV_per_atom": 0, "magnetic_order": "none"}, "notes_on_the_results": {"notes": ["Electrons, whose edge lies at the zone-boundary point k = (0.5, 0, 0): 10.9 mₑ along b, 1500 at 17° from c and 3800 at 17° from the normal to the bc plane, with a harmonic mean of 32.5. Their density-of-states mass, with all bands and valleys, is 22.9 mₑ. At the edge's own wavevector, the next band lies 0.01 eV higher. Among the states within 0.1 eV of the edge, that vertical distance falls to zero.", "The remaining notes are on the crystal's structure and ground state.", "The ground state's band edges weren't searched for again with spin–orbit coupling, so its gap with that may be too wide."], "on_the_method": {"known_error": "We have no test on bands as narrow as its electrons' and holes', whose masses depend strongly on the functional, and whose real carriers often hop as small polarons."}}, "run_times": {"this_property": ["r²SCAN single point with band energies, 7 runs (48 atoms, 24 k-points): from 12 s (bands at 1 k-point) to 94 s (bands at 320 k-points) on 16 vCPUs (AMD EPYC), summing to 5.2 min.", "BoltzTraP2, band interpolation and Boltzmann transport (48 atoms, 16 bands, 433 irreducible k-points): 22 s on 4 vCPUs (Intel Xeon).", "Together these used 85 vCPU-minutes."]}}